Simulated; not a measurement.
{"formula": "AmPd2Au3", "space_group": "P6/mmm", "property": "magnetic ground state among collinear orders", "method": {"name": "r²SCAN", "program": "dft", "known_error": "On compounds of Ce, Yb and the actinides in our tests, it told rightly whether a magnet has a net moment or is an antiferromagnet in 29 of 41, and gave moments to 30 of 43 that have no magnetic order."}, "notes": ["The moments are spins alone, and a site's is that within a sphere whose radius is about 0.4 of its atom's shortest bond.", "The values with spin–orbit coupling rest on a further run, with no atom moved and the spins started along c. All the others leave it out.", "Nearly all the compounds of Am from which the hull is built are copies of like elements' compounds, so a missing competing phase is likelier than usual.", "A partly filled 5f shell has several states in r²SCAN, and a calculation can end in one that is up to 0.1 eV per atom above the lowest, with another gap and another ranking of the magnetic orders. In our tests, r²SCAN's volumes for metals with moments on americium ran from 4 to 15% too large. In our tests against measurement, r²SCAN bound trivalent americium too weakly, by about 0.8 eV for each Am atom, and tetravalent by 0.4. So it can make americium divalent where it really isn't.", "The moments on americium are the spins alone, without the orbital moment. In trivalent americium, the usual kind, the orbital moment cancels the spin, so americium may really have no moment.", "DFT can miss strong correlation in the 5f bands of americium, so the real states at the Fermi level may be quite different.", "r²SCAN can give a metal moments that are too large, or that the real one lacks, and can choose the wrong order."], "caution": "Some of these results are doubtful; see the notes after them.", "structure": {"cell": {"a": 5.482, "c": 4.55}, "sites": [["Am", "1a", 0, 0, 0], ["Pd", "2c", "1/3", "2/3", 0], ["Au", "3g", 0.5, 0, 0.5]], "relaxed_in": "r²SCAN", "starting_structure": "a guess, made by putting other elements into another crystal's structure, with its cell estimated from like compounds, by learned potentials and a fit to DFT's volumes"}, "values": {"magnetic_order": "antiferromagnetic", "kind_of_order_is_decided_in_this_method": false, "net_moment_μB_per_formula_unit": 0.0, "site_moments_μB": {"Am": [6.48, -6.48]}, "with_spin_orbit": {"sizes_of_spin_moments_μB": {"Am": 6.21}}, "without_it_on_the_same_k_points": {"sizes_of_spin_moments_μB": {"Am": 6.46}}, "list_of_orders": [{"order": "the ground state's order (spins opposed in all of the Am–Am pairs at 4.55 Å and 2/3 at 5.49 Å)", "energy_meV_per_magnetic_atom": -1.2}, {"order": "spins opposed in none of the Am–Am pairs at 4.55 Å and 2/3 at 5.49 Å", "energy_meV_per_magnetic_atom": -1.2}, {"order": "parallel spins", "energy_meV_per_magnetic_atom": 0}, {"order": "spins opposed in all of the Am–Am pairs at 4.55 Å and none at 5.49 Å", "energy_meV_per_magnetic_atom": 1.4}]}, "ground_state": {"method": "r²SCAN", "program": "dft", "energy_above_hull_meV_per_atom": 0}, "notes_on_the_results": {"notes": ["By their coarse meshes of k-points, the list's energies can be several meV off.", "The magnetic order is undecided, since the lowest states are too close to rank with confidence. One of them has a net moment of 6.8 μB per formula unit, and the values are for another. Spins are opposed in all of the Am–Am pairs at 4.55 Å and in 2/3 at 5.48 Å. The spins form alternating (101) layers, 3.3 Å apart.", "This is the lowest state found from four collinear starts. The list's distances and energies, per Am, are from rougher runs with fewer k-points, on the structure relaxed from parallel spins. With the two compared states relaxed and with the full k-points, this state lies 0.9 meV per Am below parallel spins.", "Spin–orbit coupling takes the ground state's density of states at the Fermi level from 0.67 to 0.83 per eV per atom. So large a change may come from a sharp peak, and is then unreliable."]}}